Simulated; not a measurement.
{"material": "TiCr₂ on GaAs(001)", "family": "metallic compounds on III–V and II–VI semiconductors", "design": {"semiconductor": "GaAs", "face": "(001)", "contact": "TiCr2"}, "name": "TiCr₂ on GaAs(001)", "semiconductor": "GaAs", "semiconductor_face": "(001)", "contact": "TiCr2", "contact_structure": "relaxed from COD 1525361", "contact_space_group": "P6_3/mmc", "spin": "none, so any magnetic order is left out", "terminating_element": null, "segregated_element": null, "method": "Periodic cells of alternating semiconductor and contact, each with two interfaces and its own orientation of the contact, which takes the strain. The learned potential PET-MAD chose each cell's endings and arrangement. Our DFT code then relaxed all but the semiconductor's middle in r²SCAN (PAW, 480 eV). A barrier joins r²SCAN's Fermi level to the bulk's HSE06 band edges through the electrostatic potential in that middle, with spin–orbit coupling in the valence edge. It and the interface energy are means of the cell's two interfaces. The interface energy is against the bulk semiconductor and the strained contact, whose strain energy is the learned potential's, at the chemical potentials given, which are in the middle of any range that is left free, and against the pure element for any added atoms. That with no reservoir has each cell at the potentials that favour it least, of those that the two crystals allow. A relaxation has settled once its forces are under 0.12 eV/Å and the next step promises under 0.03 eV, or once they are under 0.35 eV/Å and two steps have gained under 0.03 eV.", "check_against_measurements": {"summary": "This method failed its comparison with measurements on such contacts. Against 47 published barriers of cleanly laid contacts on III–V crystals, nearly all pure metals and two on an antimony-covered face, it was 0.30 eV off (root mean square), and 0.19 eV too low on average. The difference between two contacts on one crystal was 0.22 eV off, which is worse than the 0.17 eV of predicting none, though the difference between two semiconductors under one metal did beat that. These compounds, the ordered alloys and interface energies are unchecked. So these values are this method's, and aren't known to be a real contact's.", "properties": {}}, "notes": ["with one cell, the barrier is that of the arrangement found, and another search could give a different one", "arsenic's chemical potential is against its layers as r²SCAN relaxed them, which lie much further apart than in grey arsenic", "every interface is clean and at 0 K; the search lets the outer 3 to 4 Å of each crystal mix, which for a reactive metal can take up most or all of the contact, as that may be only 11 Å thick", "the search is short and can miss the lowest arrangement, and the barriers have no image lowering or band bending", "the k-mesh is shifted to leave out the zone's centre, so states at a band's very edge aren't sampled; a negative barrier means that the Fermi level lies in the band, and its size is rough", "VASP supplied the band edges' small steps from the k-mesh to the true extrema, and the spin–orbit shift"], "caution": "Some of these results are doubtful; see the notes after them.", "electron_barrier_eV": 0.6, "hole_barrier_eV": 0.63, "hse06_band_gap_eV": 1.23, "interface_energy_J_per_m2": 0.35, "interface_energy_with_no_reservoir_J_per_m2": 0.61, "values_are": "means over the cells", "cells_without_a_result": 0, "barrier_standard_error_eV": 0.15, "barrier_standard_error_is": "from the difference between a cell's two interfaces", "chemical_potentials_against_the_elements_eV": {"Ga": -0.45, "As": -0.45, "Ti": -0.12, "Cr": -0.06}, "cells": [{"contact_face": "(0001)", "contact_strains_percent": [-0.9, -4.6], "area_angstrom2": 96.5, "formula": "As54Cr58Ga48Ti33", "electron_barrier_eV": 0.6, "hole_barrier_eV": 0.63, "interface_energy_J_per_m2": 0.35, "rough_electron_barriers_at_the_semiconductors_upper_and_lower_faces_from_the_field_in_its_middle_eV": [0.45, 0.74], "k_mesh": [4, 2, 1], "largest_force_eV_per_angstrom": 0.05, "relaxation_settled": true, "thickest_mixed_layer_angstrom": 0.4, "contact_atoms": 91, "contact_atoms_over_3.6_angstrom_from_the_semiconductors": 45, "structure_from_the_learned_potential": {"lattice_angstrom": [[-8.019, 0.0, 0.0], [-4.01, -12.029, 0.0], [1.965, 3.342, 36.291]], "species": ["Cr", "Cr", "Cr", "Cr", "Cr", "Cr", "Cr", "Cr", "Cr", "Cr", "Cr", "Cr", "Cr", "Cr", "Cr", "Ti", "Ti", "Ti", "Ti", "Ti", "Cr", "As", "As", "As", "As", "As", "As", "Cr", "Cr", "Ti", "Ga", "Ga", "Ga", "Ga", "Ga", "Ga", "As", "As", "As", "As", "As", "As", "Ga", "Ga", "Ga", "Ga", "Ga", "Ga", "As", "As", "As", "As", "As", "As", "Ga", "Ga", "Ga", "Ga", "Ga", "Ga", "As", "As", "As", "As", "As", "As", "Ga", "Ga", "Ga", "Ga", "Ga", "Ga", "As", "As", "As", "As", "As", "As", "Ga", "Ga", "Ga", "Ga", "Ga", "Ga", "As", "As", "As", "As", "As", "As", "Ga", "Ga", "Ga", "Ga", "Ga", "Ga", "As", "As", "As", "As", "As", "As", "Ga", "Ga", "Ga", "Ga", "Ga", "Ga", "As", "As", "As", "As", "As", "As", "Ga", "Ga", "Ga", "Ga", "Ga", "Ga", "Ti", "Ti", "As", "As", "As", "As", "As", "As", "Ti", "Ti", "Ti", "Ti", "Ti", "Cr", "Cr", "Cr", "Cr", "Cr", "Cr", "Cr", "Cr", "Cr", "Cr", "Cr", "Cr", "Cr", "Cr", "Cr", "Ti", "Ti", "Ti", "Ti", "Ti", "Cr", "Cr", "Cr", "Cr", "Cr", "Ti", "Ti", "Ti", "Ti", "Ti", "Cr", "Cr", "Cr", "Cr", "Cr", "Cr", "Cr", "Cr", "Cr", "Cr", "Cr", "Cr", "Cr", "Cr", "Cr", "Ti", "Ti", "Ti", "Ti", "Ti", "Cr", "Cr", "Cr", "Cr", "Cr", "Ti", "Ti", "Ti", "Ti", "Ti"], "cartesian_positions_angstrom": [[-5.53, -11.788, -14.31], [-3.546, -3.342, -14.272], [-7.494, -0.935, -14.286], [-7.512, -8.181, -14.27], [-3.504, -0.936, -14.288], [-7.501, -10.592, -14.276], [-11.48, -10.526, -14.267], [-1.552, -4.548, -14.2], [-5.532, -2.119, -14.227], [-3.488, -8.147, -14.225], [-3.541, -5.741, -14.201], [-9.508, -9.344, -14.223], [-5.535, -6.966, -14.2], [-7.523, -3.315, -14.161], [-7.528, -5.796, -14.155], [-5.512, -9.481, -12.764], [-1.51, -2.167, -12.695], [-9.459, -11.682, -12.717], [-5.691, -4.512, -12.651], [-9.472, -6.946, -12.653], [-4.216, -11.764, -12.258], [-3.189, -4.443, -12.122], [-6.842, -11.828, -12.146], [-8.267, -4.563, -12.06], [-10.855, -9.363, -12.073], [-6.748, -1.831, -12.055], [-6.8, -7.305, -12.033], [-4.079, -2.087, -12.024], [-8.093, -9.517, -11.996], [-4.158, -6.928, -11.772], [-6.52, -9.888, -9.989], [-2.578, -2.027, -9.964], [-2.522, -6.116, -9.861], [-9.34, -10.003, -9.851], [-5.349, -2.018, -9.836], [-5.45, -5.968, -9.733], [-6.064, -11.99, -8.645], [-2.077, -4.038, -8.578], [-9.997, -12.026, -8.582], [-6.04, -3.967, -8.505], [-5.979, -8.005, -8.454], [-9.977, -8.066, -8.451], [-4.044, -12.027, -7.188], [-8.01, -12.013, -7.097], [-8.094, -4.006, -7.13], [-4.022, -4.024, -7.059], [-3.971, -8.093, -7.045], [-7.992, -7.978, -7.038], [-8.02, -5.976, -5.66], [-8.03, -1.993, -5.719], [-4.006, -6.046, -5.664], [-4.006, -1.997, -5.67], [-8.011, -10.017, -5.663], [-4.011, -10.086, -5.663], [-6.015, -10.024, -4.253], [-6.015, -6.015, -4.253], [-10.024, -10.024, -4.253], [-10.024, -6.015, -4.253], [-2.005, -2.005, -4.253], [-6.015, -2.005, -4.253], [-6.015, -8.019, -2.835], [-6.015, -4.01, -2.835], [-10.024, -8.019, -2.835], [-2.005, -4.01, -2.835], [-2.005, 0.0, -2.835], [-6.015, 0.0, -2.835], [-4.01, -12.029, -1.418], [-4.01, -8.019, -1.418], [-8.019, -12.029, -1.418], [-8.019, -8.019, -1.418], [-8.019, -4.01, -1.418], [-4.01, -4.01, -1.418], [-4.01, -10.024, 0.0], [-4.01, -6.015, 0.0], [-8.019, -10.024, 0.0], [-8.019, -6.015, 0.0], [-8.019, -2.005, 0.0], [-4.01, -2.005, 0.0], [-6.015, -2.005, 1.418], [-10.024, -10.024, 1.418], [-2.005, -2.005, 1.418], [-6.015, -10.024, 1.418], [-6.015, -6.015, 1.418], [-2.005, -6.015, 1.418], [-10.024, -12.029, 2.835], [-10.024, -8.019, 2.835], [-6.015, -12.029, 2.835], [-6.015, -8.019, 2.835], [-6.015, -4.01, 2.835], [-2.005, -4.01, 2.835], [-4.01, -4.01, 4.253], [-8.019, -12.029, 4.253], [-8.019, -4.01, 4.253], [-4.01, -12.029, 4.253], [-4.01, -8.019, 4.253], [-8.019, -8.019, 4.253], [-3.972, -2.002, 5.683], [-8.018, -10.018, 5.685], [-8.017, -2.013, 5.686], [-3.973, -10.028, 5.684], [-4.002, -6.015, 5.691], [-8.106, -6.015, 5.658], [-6.086, -6.012, 6.964], [-5.993, -10.026, 7.062], [-5.992, -1.996, 7.061], [-1.98, -1.91, 7.141], [-9.999, -10.111, 7.142], [-10.04, -6.012, 7.195], [-6.024, -4.069, 8.414], [-6.02, -7.955, 8.414], [-5.983, -0.101, 8.573], [-5.984, -11.924, 8.575], [-2.011, -3.937, 8.623], [-10.025, -8.086, 8.624], [-4.121, -4.715, 9.815], [-4.116, -7.313, 9.815], [-7.889, -3.959, 9.962], [-7.883, -8.041, 9.966], [-3.964, -11.642, 9.987], [-3.964, -0.382, 9.989], [-10.158, -8.475, 11.457], [-2.141, -3.555, 11.461], [-4.825, -3.241, 11.886], [-4.825, -8.789, 11.881], [-9.257, -6.013, 11.862], [-6.34, -6.012, 11.906], [-0.87, -1.26, 11.957], [-8.891, -10.772, 11.955], [-3.742, -6.016, 12.342], [-11.557, -10.969, 12.539], [-3.537, -1.063, 12.543], [-7.514, -3.615, 12.55], [-7.513, -8.422, 12.548], [-3.549, -8.438, 13.98], [-3.549, -3.594, 13.988], [-9.598, -7.225, 13.981], [-5.532, -7.253, 13.975], [-5.534, -4.78, 13.981], [-9.597, -4.808, 13.985], [-7.532, -1.23, 14.063], [-7.533, -10.804, 14.061], [-7.615, -6.017, 14.015], [-1.53, -0.028, 14.069], [-1.545, -2.421, 14.057], [-9.55, -12.01, 14.068], [-9.563, -9.614, 14.054], [-5.548, -9.673, 14.062], [-5.548, -2.36, 14.07], [-3.574, -6.015, 15.462], [-11.558, -10.85, 15.535], [-3.541, -1.189, 15.544], [-7.55, -3.619, 15.53], [-7.55, -8.414, 15.52], [-2.21, -3.613, 16.026], [-6.209, -1.209, 16.087], [-6.208, -10.83, 16.075], [-10.226, -8.42, 16.015], [-6.226, -6.014, 15.962], [-0.857, -1.217, 16.57], [-8.874, -10.824, 16.565], [-4.86, -8.422, 16.513], [-8.897, -6.012, 16.502], [-4.864, -3.61, 16.53], [-2.89, -0.037, 18.068], [-10.896, -9.653, 18.036], [-6.889, -7.23, 18.013], [-2.887, -4.838, 18.026], [-6.896, -2.445, 18.078], [-4.86, -1.21, 18.085], [-4.842, -10.834, 18.049], [-8.858, -8.41, 18.03], [-4.854, -6.012, 18.002], [-8.865, -3.615, 18.052], [-2.889, -2.391, 18.066], [-10.898, -12.018, 18.077], [-6.889, -9.591, 18.048], [-2.879, -7.19, 18.012], [-6.892, -4.791, 18.028], [-0.876, -1.219, 19.582], [-8.88, -10.83, 19.574], [-4.858, -8.425, 19.526], [-8.87, -6.004, 19.548], [-4.872, -3.615, 19.57], [-2.212, -3.613, 20.077], [-6.235, -1.215, 20.131], [-6.222, -10.835, 20.047], [-10.211, -8.42, 20.041], [-6.208, -6.013, 20.031], [-3.592, -1.213, 20.603], [-11.56, -10.849, 20.562], [-7.546, -8.406, 20.535], [-3.535, -6.022, 20.531], [-7.557, -3.603, 20.59]]}, "structure_relaxed_in_r2scan": {"lattice_angstrom": [[-8.019, 0.0, 0.0], [-4.01, -12.029, 0.0], [1.951, 3.336, 36.284]], "species": ["Cr", "Cr", "Cr", "Cr", "Cr", "Cr", "Cr", "Cr", "Cr", "Cr", "Cr", "Cr", "Cr", "Cr", "Cr", "Ti", "Ti", "Ti", "Ti", "Ti", "Cr", "As", "As", "As", "As", "As", "As", "Cr", "Cr", "Ti", "Ga", "Ga", "Ga", "Ga", "Ga", "Ga", "As", "As", "As", "As", "As", "As", "Ga", "Ga", "Ga", "Ga", "Ga", "Ga", "As", "As", "As", "As", "As", "As", "Ga", "Ga", "Ga", "Ga", "Ga", "Ga", "As", "As", "As", "As", "As", "As", "Ga", "Ga", "Ga", "Ga", "Ga", "Ga", "As", "As", "As", "As", "As", "As", "Ga", "Ga", "Ga", "Ga", "Ga", "Ga", "As", "As", "As", "As", "As", "As", "Ga", "Ga", "Ga", "Ga", "Ga", "Ga", "As", "As", "As", "As", "As", "As", "Ga", "Ga", "Ga", "Ga", "Ga", "Ga", "As", "As", "As", "As", "As", "As", "Ga", "Ga", "Ga", "Ga", "Ga", "Ga", "Ti", "Ti", "As", "As", "As", "As", "As", "As", "Ti", "Ti", "Ti", "Ti", "Ti", "Cr", "Cr", "Cr", "Cr", "Cr", "Cr", "Cr", "Cr", "Cr", "Cr", "Cr", "Cr", "Cr", "Cr", "Cr", "Ti", "Ti", "Ti", "Ti", "Ti", "Cr", "Cr", "Cr", "Cr", "Cr", "Ti", "Ti", "Ti", "Ti", "Ti", "Cr", "Cr", "Cr", "Cr", "Cr", "Cr", "Cr", "Cr", "Cr", "Cr", "Cr", "Cr", "Cr", "Cr", "Cr", "Ti", "Ti", "Ti", "Ti", "Ti", "Cr", "Cr", "Cr", "Cr", "Cr", "Ti", "Ti", "Ti", "Ti", "Ti"], "cartesian_positions_angstrom": [[-5.496, -11.785, -14.288], [-3.505, -3.334, -14.283], [-7.503, -0.914, -14.25], [-7.502, -8.159, -14.258], [-3.5, -0.939, -14.28], [-7.471, -10.574, -14.282], [-11.459, -10.512, -14.245], [-1.52, -4.542, -14.173], [-5.501, -2.127, -14.196], [-3.49, -8.132, -14.218], [-3.502, -5.757, -14.208], [-9.48, -9.333, -14.187], [-5.507, -6.944, -14.18], [-7.507, -3.315, -14.16], [-7.508, -5.775, -14.153], [-5.526, -9.467, -12.784], [-1.512, -2.164, -12.723], [-9.404, -11.65, -12.736], [-5.637, -4.5, -12.682], [-9.44, -6.975, -12.657], [-4.185, -11.769, -12.306], [-3.167, -4.415, -12.144], [-6.806, -11.808, -12.152], [-8.229, -4.574, -12.035], [-10.891, -9.348, -12.038], [-6.718, -1.796, -12.033], [-6.804, -7.31, -12.017], [-4.098, -2.066, -12.062], [-8.12, -9.478, -12.008], [-4.178, -6.918, -11.854], [-6.637, -9.913, -9.94], [-2.612, -2.04, -9.97], [-2.563, -6.132, -9.876], [-9.374, -9.997, -9.852], [-5.318, -2.021, -9.81], [-5.38, -5.965, -9.743], [-6.088, -12.004, -8.621], [-2.083, -4.055, -8.574], [-10.004, -12.024, -8.572], [-6.017, -3.979, -8.492], [-5.981, -8.005, -8.467], [-9.973, -8.066, -8.441], [-4.054, -12.031, -7.19], [-8.025, -12.014, -7.08], [-8.087, -4.003, -7.146], [-4.013, -4.029, -7.045], [-3.979, -8.1, -7.056], [-7.983, -7.976, -7.036], [-8.02, -5.971, -5.66], [-8.032, -1.996, -5.719], [-4.008, -6.054, -5.659], [-4.009, -1.999, -5.66], [-8.014, -10.014, -5.654], [-4.012, -10.088, -5.664], [-6.015, -10.024, -4.253], [-6.015, -6.015, -4.253], [-10.024, -10.024, -4.253], [-10.024, -6.015, -4.253], [-2.005, -2.005, -4.253], [-6.015, -2.005, -4.253], [-6.015, -8.019, -2.835], [-6.015, -4.01, -2.835], [-10.024, -8.019, -2.835], [-2.005, -4.01, -2.835], [-2.005, 0.0, -2.835], [-6.015, 0.0, -2.835], [-4.01, -12.029, -1.418], [-4.01, -8.019, -1.418], [-8.019, -12.029, -1.418], [-8.019, -8.019, -1.418], [-8.019, -4.01, -1.418], [-4.01, -4.01, -1.418], [-4.01, -10.024, 0.0], [-4.01, -6.015, 0.0], [-8.019, -10.024, 0.0], [-8.019, -6.015, 0.0], [-8.019, -2.005, 0.0], [-4.01, -2.005, 0.0], [-6.015, -2.005, 1.418], [-10.024, -10.024, 1.418], [-2.005, -2.005, 1.418], [-6.015, -10.024, 1.418], [-6.015, -6.015, 1.418], [-2.005, -6.015, 1.418], [-10.024, -12.029, 2.835], [-10.024, -8.019, 2.835], [-6.015, -12.029, 2.835], [-6.015, -8.019, 2.835], [-6.015, -4.01, 2.835], [-2.005, -4.01, 2.835], [-4.01, -4.01, 4.253], [-8.019, -12.029, 4.253], [-8.019, -4.01, 4.253], [-4.01, -12.029, 4.253], [-4.01, -8.019, 4.253], [-8.019, -8.019, 4.253], [-3.981, -2.002, 5.676], [-8.026, -10.015, 5.683], [-8.026, -2.014, 5.683], [-3.981, -10.027, 5.676], [-3.992, -6.014, 5.683], [-8.102, -6.014, 5.652], [-6.08, -6.014, 6.964], [-5.999, -10.028, 7.06], [-5.999, -2.002, 7.059], [-1.995, -1.938, 7.139], [-10.015, -10.091, 7.138], [-10.034, -6.013, 7.196], [-6.006, -4.065, 8.419], [-6.006, -7.963, 8.419], [-6.014, -0.081, 8.557], [-6.015, -11.949, 8.558], [-2.003, -3.947, 8.625], [-10.027, -8.081, 8.621], [-4.094, -4.728, 9.816], [-4.096, -7.296, 9.816], [-7.876, -3.937, 9.977], [-7.882, -8.098, 9.969], [-4.01, -11.629, 9.98], [-4.01, -0.402, 9.981], [-10.157, -8.457, 11.542], [-2.132, -3.574, 11.545], [-4.803, -3.248, 11.881], [-4.807, -8.78, 11.876], [-9.249, -6.018, 11.877], [-6.315, -6.008, 11.896], [-0.882, -1.267, 11.937], [-8.905, -10.768, 11.93], [-3.719, -6.013, 12.394], [-11.541, -10.975, 12.551], [-3.512, -1.054, 12.555], [-7.511, -3.614, 12.573], [-7.519, -8.4, 12.565], [-3.546, -8.43, 13.975], [-3.542, -3.599, 13.981], [-9.566, -7.234, 13.996], [-5.529, -7.243, 13.982], [-5.527, -4.782, 13.989], [-9.569, -4.793, 13.994], [-7.546, -1.23, 14.058], [-7.55, -10.798, 14.05], [-7.584, -6.01, 14.014], [-1.503, -0.053, 14.062], [-1.541, -2.414, 14.05], [-9.518, -11.978, 14.059], [-9.565, -9.618, 14.037], [-5.564, -9.683, 14.038], [-5.557, -2.347, 14.05], [-3.556, -6.012, 15.47], [-11.56, -10.842, 15.518], [-3.54, -1.192, 15.53], [-7.54, -3.621, 15.534], [-7.543, -8.406, 15.521], [-2.204, -3.618, 16.026], [-6.205, -1.204, 16.073], [-6.205, -10.83, 16.059], [-10.223, -8.406, 16.012], [-6.212, -6.014, 15.995], [-0.861, -1.223, 16.55], [-8.88, -10.811, 16.543], [-4.862, -8.416, 16.5], [-8.883, -6.009, 16.508], [-4.862, -3.61, 16.518], [-2.894, -0.024, 18.053], [-10.897, -9.649, 18.028], [-6.888, -7.234, 18.022], [-2.887, -4.832, 18.027], [-6.893, -2.442, 18.068], [-4.842, -1.199, 18.072], [-4.831, -10.835, 18.039], [-8.842, -8.41, 18.028], [-4.834, -6.008, 18.01], [-8.848, -3.614, 18.043], [-2.892, -2.381, 18.056], [-10.903, -12.012, 18.061], [-6.892, -9.594, 18.036], [-2.882, -7.186, 18.011], [-6.886, -4.782, 18.036], [-0.871, -1.219, 19.571], [-8.883, -10.815, 19.581], [-4.86, -8.423, 19.526], [-8.876, -6.004, 19.56], [-4.867, -3.605, 19.57], [-2.204, -3.609, 20.061], [-6.225, -1.209, 20.105], [-6.218, -10.826, 20.043], [-10.211, -8.411, 20.023], [-6.207, -6.008, 20.034], [-3.576, -1.201, 20.596], [-11.563, -10.848, 20.547], [-7.538, -8.396, 20.553], [-3.537, -6.02, 20.533], [-7.548, -3.604, 20.591]]}}], "notes_on_the_results": {"notes": ["in cell 1 the two interfaces together are rich in the semiconductor's anions, as the search could choose among a face's endings and add atoms; a real contact with fewer to draw on could have another barrier", "the search could add or remove atoms at the chemical potentials given, as if from a reservoir, and the interface energy includes what that gained; had the two crystals been their only source, with pure elements left over, the same cells would give 0.61 J/m², or less if those elements reacted in turn", "the calculated gap is 0.2 to 0.4 eV narrower than the measured one"]}, "run_times": ["structure search with the learned potential PET-MAD (193 atoms): 995 s on 16 vCPUs (Intel Xeon).", "r²SCAN relaxation in our DFT code (193 atoms): 299 s on 60 vCPUs (Intel Xeon).", "r²SCAN single point in our DFT code (193 atoms): 348 s on 60 vCPUs (AMD EPYC)."]}